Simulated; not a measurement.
{"formula": "AlAs", "space_group": "P6_3mc", "property": "point defect", "of": {"defect": "Mg on Al's site"}, "method": {"name": "HSE06 supercell at one k-point, with the atoms held where r²SCAN left them after a search in PBEsol, and corrected for its size", "program": "VASP 6.6.1, with our DFT code for the band gap and the permittivities, and pydefect 0.10.1 for the correction"}, "notes": ["Charges from +1 to −1 were calculated, in a supercell of 48 atoms whose images lie 10.4 Å apart. There, at one mean-value k-point, away from Γ, VASP relaxed eight defect structures with PBEsol, and then, with r²SCAN, the best at each charge that the defect held. A relaxation stops, often at its first step in the second functional, once it is predicted to gain under 4 meV more in the first or 8 meV in the second, and that gain is counted. One that runs out of steps may have up to 50 meV left. The size correction (after Kumagai and Oba) uses a static permittivity of 10.0 to 10.7 by axis.", "Only the nearest neighbours are listed, so longer bonds may be left out.", "A shallow level's depth isn't the hybrid's own, since the model takes its mass and permittivity from the study in r²SCAN.", "The remaining notes are on the crystal's structure and ground state.", "The gap in r²SCAN is typically 20 to 30% too narrow, by our tests."], "caution": "Some of these results are doubtful; see the notes after them.", "values": {"host_band_gap_eV": 2.39, "stable_charges": [0, -1], "transition_levels": [{"charges": "0/-1", "above_valence_band_eV": 0.09, "below_conduction_band_eV": 2.3, "kind": "shallow acceptor"}]}, "structure": {"cell": {"a": 4.007, "c": 6.586}, "sites": [["Al", "2b", "1/3", "2/3", 0], ["As", "2b", "1/3", "2/3", 0.3744]], "relaxed_in": "r²SCAN", "starting_structure": "a calculated one from the Alexandria database"}, "ground_state": {"method": "r²SCAN", "program": "our DFT code", "energy_above_hull_meV_per_atom": 6, "magnetic_order": "none"}, "notes_on_the_results": {"notes": ["VASP then ran HSE06 on two of the defect's structures and on the perfect cell, with the atoms held. Those are the states that were stable in r²SCAN or might become so, and the hybrid hasn't tested any other charge. The valence-band top is the perfect cell's highest level, moved by r²SCAN's step from its k-point to the true top, and the gap of 2.4 eV is HSE06's by our DFT code.", "As the Fermi level rises through the gap, the defect's charge goes from 0 to −1. (0/−1) is shallow: no deeper state of its hole was found, and a hydrogen-like model with a calculated band mass of 0.72 free-electron masses binds it by roughly 0.094 eV. No positive state was found to be stable in the gap.", "Counting from the valence-band top, the study from r²SCAN's energies, in the same gap, has (0/−1) shallow, about 0.094 eV from the valence-band top by a hydrogen-like model.", "At a charge of −1, it has 4 As at 2.55 Å, where Al had 4 As at 2.46 Å.", "In HSE06 some of the charge is in a band at a charge of 0, so that state is left out.", "These further numbers aren't settled. A state at a charge of 0 isn't counted, since some of the charge is in a band. If it is counted, then by HSE06's own states, at 0 and −1, (0/−1) lies 0.12 eV above the valence-band top. The energy of so spread a hole depends on the cell. At its one k-point, the perfect crystal's highest filled level lies 0.26 eV below the valence-band top, and the hole gains up to 0.12 eV by exchange with itself.", "The remaining notes are on the crystal's structure and ground state.", "The crystal lies 6 meV per atom above another structure of this formula, a measured one (COD 1540257) in space group F-43m."], "on_the_method": {"known_error": "Only two deep acceptors' levels were checked, which were 0.06 and 0.13 eV deeper than measured."}}, "run_times": {"this_property": ["Our DFT code, r²SCAN single point (4 atoms, 144 k-points): 5 s on 4 vCPUs (Intel Xeon).", "Our DFT code, HSE06 single point with band energies (4 atoms, 144 k-points, bands at 1 k-point): 11 s on 16 vCPUs (Intel Xeon).", "Our DFT code, r²SCAN single point with band energies (4 atoms, 245 k-points, bands at 4 k-points): 6 s on 4 vCPUs (Intel Xeon).", "Our DFT code, r²SCAN DFPT Γ-point phonons, permittivity and Born charges with their ground state (4 atoms, 196 k-points, 600-point k-mesh for the density and further k-points of its own for the field's response): 38 s on 4 vCPUs (AMD EPYC).", "pydefect, finite-size charge corrections, 8 runs: 2 to 4 s each on 4 vCPUs, summing to 23 s.", "Its runs, timed or not, include those on the perfect crystal, and the semilocal search for the defect's structures."]}}